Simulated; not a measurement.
{"material": "amorphous Ge₄₈In₁₁S₂₅Se₁₆", "nominal_atomic_percent": {"Ge": 48.0, "In": 11.0, "S": 25.0, "Se": 16.0}, "how_its_cells_were_made": "A learned potential (a NEP) cooled 6 melts of about 100 atoms (starting temperature 1200 K) at 0.7 K/ps, under 0.3 GPa, and another, PET-MAD, annealed them. VASP, in r²SCAN+rVV10 without spin, then relaxed each glass's atoms and volume at 0 K. The melts were cooled under a load, which was chosen to bring six trial glasses near their measured densities. So fast a quench leaves more disorder than a real glass has, and the composition may really crystallise or unmix.", "cells": 6, "density": {"method": "The volume that VASP's r²SCAN+rVV10 gave after the learned potential's quench.", "known_error": "It was about 4% under the measured density in 32 chalcogenide glasses and films.", "g_per_cm3": 4.67}, "thermal_conductivity": {"method": "Calculated by the harmonic theory of Allen and Feldman, in r²SCAN+rVV10 without spin, by our plane-wave PAW DFT code. That relaxed each cell's atoms again at its volume, to 0.003 eV/Å, and found its force constants by perturbation theory, at 300 eV and Γ. They were interpolated to 4×4×4 wavevectors, with the long-ranged forces of the Born charges. Those forces are left out in cells 3, 4, 5 and 6, and the levels there are smeared by 0.05 eV. A mode's diffusivity sums its couplings to the others by the heat flux, and we gave that sum's delta function a Gaussian's standard deviation of 0.47 to 0.52 meV, which is four spacings of the lower half of the modes. The modes have Bose–Einstein statistics, and the structure is frozen at every temperature. Anharmonicity, the long free paths of sound waves, any electrons' heat and a film's interfaces are left out.", "known_error": "It usually reads low, and it failed its check on changes. For about 35 chalcogenide glasses and films at room temperature, it gave a median of about 0.75 of the measured value, and 0.6 to 1.15 for eight in ten. Most bulk selenides read about 0.7, as did Ge₂Sb₂Te₅, the best-measured film, while one laboratory's films and two Te-rich glasses mostly read high. It followed the changes among bulk Ge–Ga–Se glasses, but among like tellurides it did worse than assuming none. Other temperatures are unchecked, and many such glasses soften or crystallise below 600 K.", "numerical_tests": "In tests on about ten chalcogenide cells, another k-point moved the value at 300 K by up to 4%, and the recommended 500 eV by about 1% at most. Leaving out the Born charges' forces lowered it by 2 to 6%. VASP's force constants, with our own sum, gave 7% more in one cell. Twice the atoms moved GeSe₂'s by −1 ± 3%.", "cautions": ["Some of these results are doubtful; see the notes after them."], "at_300_k_w_per_m_k": 0.25, "its_standard_error_over_the_cells": 0.006, "by_cell_at_300_k_w_per_m_k": {"1": 0.233, "2": 0.255, "3": 0.26, "4": 0.263, "5": 0.255, "6": 0.232}, "thermal_diffusivity_at_300_k_mm2_per_s": 0.156, "by_temperature_w_per_m_k": {"100 K": 0.212, "150 K": 0.233, "200 K": 0.242, "250 K": 0.247, "300 K": 0.25, "400 K": 0.253, "500 K": 0.254, "600 K": 0.255}, "notes_on_the_results": {"cautions": ["In cell 5, some interpolated modes away from Γ are imaginary, and are left out.", "Cell 3: Its response to a field was very uneven, or off by over 10% by the program's estimate, so it was run again without the field.", "Cell 6: Its response to a field was very uneven, or off by over 10% by the program's estimate, so it was run again without the field."]}}, "minimum_thermal_conductivity": {"method": "Cahill and Pohl's formula, for comparison, with the speeds of sound from Voigt's averages of VASP's r²SCAN+rVV10 elastic constants. For those a learned potential proposed how the ions follow a strain.", "known_error": "It reads high. For about 35 chalcogenides, the value at 300 K was a median 1.3 times the measured one, and 1.1 to 2.1 for eight in ten. Such cells' Young's moduli average about 14% under the measured ones, so the speeds are probably a little low.", "longitudinal_and_transverse_speeds_km_per_s": [3.49, 1.94], "at_300_k_w_per_m_k": 0.47, "at_high_temperature_w_per_m_k": 0.49}, "thermodynamics": {"method": "Our harmonic sums over the same r²SCAN+rVV10 modes of our DFT code, at constant volume.", "known_error": "They weren't checked against measurements. They leave out anharmonicity, expansion, the glass transition and the configurational entropy.", "heat_capacity_j_per_g_k": {"100 K": 0.235, "150 K": 0.29, "200 K": 0.319, "250 K": 0.334, "300 K": 0.343, "400 K": 0.353, "500 K": 0.357, "600 K": 0.36}, "vibrational_entropy_at_300_k_j_per_k_and_mole_of_atoms": 37.0, "zero_point_energy_mev_per_atom": 30.4}, "vibrations": {"method": "Our sums over the same harmonic r²SCAN+rVV10 modes and Allen–Feldman diffusivities of our DFT code, with the cells pooled. A participation ratio is 1 where all atoms share a mode's energy equally.", "known_error": "They weren't checked against measurements. In four cells of various glasses, VASP's wavenumbers agreed within about 5 cm⁻¹ (root mean square). So small a cell describes the lowest band poorly, and overstates a localised mode's participation ratio.", "columns": ["per cent of the modes", "their mean diffusivity in mm²/s", "per cent of the conductivity at 300 K", "their mean participation ratio at Γ", "per cent of the infrared intensity at Γ, by the Born charges of cells 1 and 2"], "by_wavenumber_per_cm": {"0 to 50": [9.8, 0.393, 26.3, 0.27, 2.1], "50 to 100": [24.4, 0.245, 40.4, 0.44, 6.2], "100 to 150": [15.9, 0.148, 15.6, 0.38, 9.6], "150 to 200": [13.1, 0.091, 7.7, 0.27, 16.8], "200 to 250": [14.4, 0.063, 5.6, 0.22, 19.3], "250 to 300": [13.4, 0.042, 3.4, 0.16, 21.3], "300 to 350": [6.2, 0.023, 0.8, 0.06, 15.6], "350 to 400": [2.6, 0.012, 0.2, 0.04, 8.7], "400 to 450": [0.1, 0.001, 0.0, 0.02, 0.5]}}, "run_times": ["r²SCAN+rVV10 relaxation, perturbation theory with a field and Allen–Feldman sums in our DFT code, 4 runs (98 to 102 atoms): 695 to 833 s each on 16 vCPUs (AMD EPYC).", "r²SCAN+rVV10 relaxation, perturbation theory and Allen–Feldman sums in our DFT code, 4 runs (98 to 102 atoms): 533 to 762 s each on 16 vCPUs (AMD EPYC)."]}